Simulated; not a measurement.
{"formula": "Rh2VSi", "space_group": "Cmcm", "property": "altermagnetism and spin splitting", "method": {"name": "r²SCAN", "program": "dft", "known_error": "Its classing of a given order agreed with a second analysis for all 137 antiferromagnets in our tests, so it is as sure as the calculated order and structure."}, "notes": ["The remaining notes are on the crystal's structure and ground state.", "r²SCAN can give a metal moments that are too large, or that the real one lacks, and can choose the wrong order."], "values": {"is_altermagnet": false, "largest_spin_moment_within_a_sphere_μB": 1.47}, "structure": {"cell": {"a": 2.836, "b": 10.599, "c": 7.128}, "sites": [["Rh", "8f", 0, 0.1291, 0.0464], ["V", "4c", 0, 0.4711, 0.25], ["Si", "4c", 0, 0.7562, 0.25]], "relaxed_in": "r²SCAN", "starting_structure": "a calculated one from the Alexandria database"}, "ground_state": {"method": "r²SCAN", "program": "dft", "energy_above_hull_meV_per_atom": 18, "magnetic_order": "antiferromagnetic"}, "notes_on_the_results": {"notes": ["In the calculated order, spins are parallel out to 2.84 Å, and opposed in all of the V–V pairs at 3.62 Å and in all at 4.60 Å. The real crystal's pattern can be another.", "It isn't an altermagnet, since a translation takes one spin's atoms to the other's, which makes the two spins' bands the same at every k-point. None of the orders that were searched is one."]}}